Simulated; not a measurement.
{"formula": "Ba2Ga6O11", "space_group": "Pnnm", "property": "point defect", "of": {"defect": "Mn on Ga's site", "site_is_one_of": [["Ga", "2a", 0, 0, 0], ["Ga", "2c", 0, 0.5, 0], ["Ga", "4e", 0, 0, 0.3328], ["Ga", "8h", 0.0103, 0.4272, 0.3207], ["Ga", "8h", 0.1137, 0.2868, 0.2058]]}, "method": {"name": "r²SCAN supercell at one k-point, searched from several starting structures in PBEsol, corrected for its size, and set against HSE06's band edges", "program": "VASP 6.6.1, with our DFT code for the band edges and the permittivity, and pydefect 0.10.1 for the correction", "known_error": "Twenty-nine levels of Ti to Cu, nearly all in tetrahedral semiconductors, were 0.2 eV from measured ones on average, but both in gaps of over 3.5 eV were 0.8 too high; formation energies were 0.5 eV off for Schottky and Frenkel pairs, nearly all in halides, and a like calculation of neutral oxygen vacancies was 0.8 eV off."}, "notes": ["Only the nearest neighbours are listed, so longer bonds may be left out.", "The remaining notes are on the crystal's structure and ground state.", "The gap in r²SCAN is typically 20 to 30% too narrow, by our tests."], "caution": "Some of these results are doubtful; see the notes after them.", "values": {"stable_charges": null, "transition_levels": null, "formation_energy_with_fermi_level_at_valence_band_top_eV": null, "formation_energy_with_fermi_level_in_mid_gap_eV": null}, "structure": {"cell": {"a": 5.096, "b": 22.998, "c": 8.805}, "sites": [["Ba", "4g", 0.0335, 0.155, 0], ["Ba", "4g", 0.3936, 0.6402, 0], ["Ga", "2a", 0, 0, 0], ["Ga", "2c", 0, 0.5, 0], ["Ga", "4e", 0, 0, 0.3328], ["Ga", "8h", 0.0103, 0.4272, 0.3207], ["Ga", "8h", 0.1137, 0.2868, 0.2058], ["O", "4g", 0.0605, 0.2989, 0], ["O", "4g", 0.3275, 0.0546, 0], ["O", "4g", 0.3279, 0.456, 0], ["O", "8h", 0.0063, 0.6529, 0.3208], ["O", "8h", 0.0278, 0.7835, 0.2632], ["O", "8h", 0.1442, 0.951, 0.1633], ["O", "8h", 0.1777, 0.548, 0.1576]], "relaxed_in": "r²SCAN", "starting_structure": "a calculated one from the Materials Project"}, "ground_state": {"method": "r²SCAN", "program": "our DFT code", "energy_above_hull_meV_per_atom": 0, "magnetic_order": "none"}, "notes_on_the_results": {"notes": ["Charges from +4 to −2 were calculated, in a supercell of 152 atoms whose images lie 10.2 Å apart. There, at one mean-value k-point, away from Γ, VASP relaxed 40 defect structures with PBEsol, and then, with r²SCAN, the best at each charge that the defect held. A relaxation stops, often at its first step in the second functional, once it is predicted to gain under 4 meV more in the first or 8 meV in the second, and that gain is counted. One that runs out of steps may have up to 50 meV left. The size correction (after Kumagai and Oba) uses a static permittivity of 11.5 to 13.1 by axis. Of the five sites that Ga has, only three were calculated.", "The band edges are HSE06's, by our DFT code, 4.5 eV apart. Aligned by the mean electrostatic potential, HSE06's valence-band top lies 0.76 eV below r²SCAN's, and its conduction-band bottom 0.34 eV above r²SCAN's, whose gap is 3.44 eV with the supercell's settings. Unless it is said below, a deep level stays put while those edges move, so its depth changes by that edge's shift.", "The defect's levels aren't settled, since at a charge of +4 and +3 a run didn't finish or didn't settle.", "The study goes on without counting those runs of the defect, so none of the numbers below is settled. That leaves no calculated state at a charge of +4 and +3, though one there may be stable. It may lie far lower, so any formation energy below may be far too high, and any charge beyond those that were calculated is a guess. As the Fermi level rises through the gap, the defect's charge goes from +2 to +1, then 0, then −1. (+2/+1) lies 1.38 eV above the valence-band top and 3.16 eV below the conduction-band bottom. (+1/0) lies 2.03 eV above the valence-band top and 2.51 eV below the conduction-band bottom. (0/−1) lies 2.96 eV above the valence-band top and 1.57 eV below the conduction-band bottom.", "At a charge of +2, with two unpaired electrons and 88% of the atoms' spin on one Mn, it has 4 O at 1.68 to 1.72 Å, where Ga had 4 O at 1.82 to 1.85 Å. At a charge of +1, with three unpaired electrons and 90% of the atoms' spin on one Mn, it has 4 O at 1.77 to 1.81 Å, where Ga had 4 O at 1.82 to 1.85 Å. At a charge of 0, with four unpaired electrons and 93% of the atoms' spin on one Mn, it has 4 O at 1.82 to 1.94 Å, where Ga had 4 O at 1.82 to 1.85 Å. At a charge of −1, with five unpaired electrons and 94% of the atoms' spin on one Mn, it has 4 O at 1.97 to 2.03 Å, where Ga had 4 O at 1.82 to 1.85 Å.", "Formation energy, not settled: 0.88 eV with the Fermi level in mid-gap (−2.52 eV at the valence-band top and −0.69 eV at the conduction-band bottom), under the conditions of growth that favour the defect most, with chemical potentials, counted from the elements at 0 K, of −1.46 eV for Mn and −1.49 eV for Ga, in equilibrium with solid BaGa₂O₄ (structure by analogy), solid Mn₃O₄ and solid BaMnO₃ from the Materials Project. Where the energy is below zero, the defect would form until it had moved the Fermi level.", "At a charge of +1 the defect can capture an electron from the conduction-band bottom, which frees 2.51 eV. Its luminescence isn't settled, since its levels aren't, so these numbers are only for information. The atoms then move, by 5.6 amu^½ Å in mass-weighted distance, and give 1.37 eV to phonons, so the emission peaks at 1.13 eV. Of that relaxation, 0.21 eV is the correction for the cell's size, mostly for the ions' polarisation beyond it. The motion and its forces are only those within the cell. By the forces that set off that motion, the phonons' mean energy is 74 meV, and so the Huang–Rhys factor is 18. That makes the band 0.75 eV wide at half its height in the cold, and 0.80 eV at 300 K. The two states' parabolas cross 0.23 eV up, which is the classical barrier to capture without light. Any error in HSE06's gap passes into these energies.", "At a charge of +4, +3 and −2 at least one starting structure didn't settle, or rearranged the whole cell, and is left out. It didn't settle on every site, so a lower one may have been missed. Where Mn has a partly filled d or f shell, its levels are less sure, since r²SCAN misplaces such a shell."]}, "run_times": {"this_property": ["Our DFT code, r²SCAN single point (76 atoms, 15 k-points): 15 s on 16 vCPUs (AMD EPYC).", "Our DFT code, HSE06 single point with band energies (76 atoms, 6 k-points, bands at 1 k-point): 6.0 min on 32 vCPUs (Intel Xeon).", "Our DFT code, r²SCAN single point with band energies (76 atoms, 24 k-points, bands at 4 k-points): 31 s on 16 vCPUs (AMD EPYC).", "Our DFT code, r²SCAN DFPT Γ-point phonons, permittivity and Born charges with their ground state (76 atoms, 15 k-points, further k-points of its own for the field's response): 10 min on 16 vCPUs (AMD EPYC).", "pydefect, finite-size charge corrections, 30 runs: 2 to 4 s each on 4 vCPUs, summing to 83 s.", "Its runs, timed or not, include those on the perfect crystal, and any on an element, but not those behind its hull of competing phases."]}}